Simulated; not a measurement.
{"formula": "HgBeTe2", "space_group": "I-42d", "property": "point defect", "of": {"defect": "Te vacancy"}, "method": {"name": "HSE06 supercell at one k-point, with the atoms held where r²SCAN+rVV10 left them after a search in PBEsol, and corrected for its size", "program": "VASP 6.6.1, with our DFT code for the band gap and the permittivities, and pydefect 0.10.1 for the correction", "known_error": "Seven anion vacancies' levels were 0.5 eV from measured ones on average."}, "notes": ["Charges from +2 to −2 were calculated, in a supercell of 48 atoms whose images lie 11.3 Å apart. There, at one mean-value k-point, away from Γ, VASP relaxed 16 defect structures with PBEsol, and then, with r²SCAN+rVV10, the best at each charge that the defect held. A relaxation stops, often at its first step in the second functional, once it is predicted to gain under 4 meV more in the first or 8 meV in the second, and that gain is counted. One that runs out of steps may have up to 50 meV left. The size correction (after Kumagai and Oba) uses a static permittivity of 14.5 to 15.0 by axis.", "Only the nearest neighbours are listed, so longer bonds may be left out.", "The remaining notes are on the crystal's structure and ground state.", "The gap in r²SCAN+rVV10 is typically 20 to 30% too narrow, by our tests.", "With spin–orbit coupling a gap in r²SCAN+rVV10 is usually too narrow, so it needn't be nearer the real one than the gap without."], "values": {"host_band_gap_eV": 1.91, "stable_charges": [2, 0, -2], "transition_levels": [{"charges": "+2/0", "above_valence_band_eV": 0.58, "below_conduction_band_eV": 1.33}, {"charges": "0/-2", "above_valence_band_eV": 1.05, "below_conduction_band_eV": 0.86}]}, "structure": {"cell": {"a": 6.127, "c": 11.804}, "sites": [["Hg", "4a", 0, 0, 0], ["Be", "4b", 0, 0, 0.5], ["Te", "8d", 0.3021, 0.25, 0.125]], "relaxed_in": "r²SCAN+rVV10", "starting_structure": "a calculated one from the Alexandria database"}, "ground_state": {"method": "r²SCAN+rVV10", "program": "our DFT code", "energy_above_hull_meV_per_atom": 13, "magnetic_order": "none"}, "notes_on_the_results": {"notes": ["VASP then ran HSE06 on five of the defect's structures and on the perfect cell, with the atoms held. Those are the states that were stable in r²SCAN or might become so, and the hybrid hasn't tested any other charge. The valence-band top is the perfect cell's highest level, moved by r²SCAN's step from its k-point to the true top, and the gap of 1.9 eV is HSE06's by our DFT code. These values leave out spin–orbit coupling, which narrows the ground state's gap by 0.27 eV.", "As the Fermi level rises through the gap, the defect's charge goes from +2 to 0, then −2. (+2/0) lies 0.58 eV above the valence-band top and 1.33 eV below the conduction-band bottom. It takes more than one electron at once (negative U), and there the charge +1 lies 0.53 eV higher. (0/−2) lies 1.05 eV above the valence-band top and 0.86 eV below the conduction-band bottom. It takes more than one electron at once (negative U), and there the charge −1 lies 0.41 eV higher.", "Counting from the valence-band top, the study from r²SCAN+rVV10's energies, in the same gap, has (+2/0) at 0.34 eV; (0/−2) at 0.89 eV.", "At a charge of +2, its 2 nearest Be (at first 2.45 Å away) move about 0.6 Å outwards, and its 2 nearest Hg (at first 2.82 Å away) move about 0.55 Å outwards. At a charge of 0, one Hg atom nearby moves 1.1 Å towards the site, and then has 1 Hg at 2.75 Å and 3 Te at 3.09 to 3.23 Å, while one other Hg atom moves 0.7 Å towards the site. At a charge of −2, one Hg atom nearby moves 2.0 Å towards the site, and then has 1 Be at 2.44 Å and 1 Hg at 3.02 Å, while one other Hg atom moves 1.9 Å towards the site."]}, "run_times": {"this_property": ["Our DFT code, r²SCAN single point, 2 runs (8 atoms): 9 s (75 k-points) and 15 s (200 k-points) on 4 vCPUs (AMD EPYC).", "Our DFT code, r²SCAN single point with band energies, 3 runs (8 atoms): from 8 s (5×5×5 k-mesh, bands at 4 k-points) to 14 s (75 k-points, bands at 19 k-points) on 4 vCPUs (AMD EPYC), summing to 36 s.", "Our DFT code, HSE06 single point with band energies (8 atoms, 75 k-points, bands at 3 k-points): 49 s on 16 vCPUs (AMD EPYC).", "Our DFT code, r²SCAN DFPT Γ-point phonons, permittivity and Born charges with their ground state (8 atoms, 5×5×5 k-mesh, 7×7×7 k-mesh for the density and further k-points of its own for the field's response): 84 s on 16 vCPUs (AMD EPYC).", "pydefect, finite-size charge corrections, 19 runs: 2 to 3 s each on 4 vCPUs (AMD EPYC), summing to 51 s.", "Its runs, timed or not, include those on the perfect crystal, and the semilocal search for the defect's structures."]}}